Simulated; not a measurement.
{"formula": "HgCd2S3", "space_group": "Cc", "property": "point defect", "of": {"defect": "interstitial H"}, "method": {"name": "r²SCAN+rVV10 supercell at one k-point, searched from several starting structures in PBEsol, corrected for its size, and set against HSE06's band edges", "program": "VASP 6.6.1, with our DFT code for the band edges and the permittivity, and pydefect 0.10.1 for the correction", "known_error": "Hydrogen's levels were 0.07 eV from measured ones on average in eight semiconductors; formation energies were 0.5 eV off for Schottky and Frenkel pairs, nearly all in halides, and a like calculation of neutral oxygen vacancies was 0.8 eV off."}, "notes": ["Charges from +1 to −1 were calculated, in a supercell of 48 atoms whose images lie 11.0 Å apart. There, at one mean-value k-point, away from Γ, VASP relaxed eleven defect structures with PBEsol, and then, with r²SCAN+rVV10, the best at each charge that the defect held. A relaxation stops, often at its first step in the second functional, once it is predicted to gain under 4 meV more in the first or 8 meV in the second, and that gain is counted. One that runs out of steps may have up to 50 meV left. The size correction (after Kumagai and Oba) uses a static permittivity of 11.8 to 12.6 by axis.", "H₂ is taken as no richer than at 1000 K and 1 bar, and all else is at 0 K. Steam and hydrogen's other gaseous compounds are counted only as solids at 0 K, so in a crystal that hydrogen reduces easily the true formation energy is higher.", "Only its likeliest places were calculated, so a lower one may have been missed. Only the nearest neighbours are listed, so longer bonds may be left out.", "The remaining notes are on the crystal's structure and ground state.", "Without spin–orbit coupling, a narrow gap in r²SCAN+rVV10 of a compound of Sb, Te, Hg or Tl can be too wide as well as too narrow."], "structure": {"cell": {"a": 7.182, "b": 12.436, "c": 7.188, "beta": 109.53}, "sites": [["Hg", "4a", 0, 0.0841, 0], ["Cd", "4a", 0.0001, 0.25, 0.5002], ["Cd", "4a", 0.4985, 0.0829, 0.5002], ["S", "4a", 0.3729, 0.4159, 0.123], ["S", "4a", 0.3739, 0.2483, 0.6266], ["S", "4a", 0.3774, 0.0837, 0.1266]], "relaxed_in": "r²SCAN+rVV10", "starting_structure": "a calculated one from the Alexandria database"}, "values": {"host_band_gap_eV": 1.52, "stable_charges": [1, 0], "transition_levels": [{"charges": "+1/0", "above_valence_band_eV": 1.51, "below_conduction_band_eV": 0.01, "kind": "shallow donor"}], "formation_energy_with_fermi_level_at_valence_band_top_eV": {"+1": 0.3, "0": 1.81, "-1": 3.86}, "formation_energy_with_fermi_level_in_mid_gap_eV": 1.06, "growth_for_these_energies": {"favours_the_defect": "most", "chemical_potentials_from_elements_at_0_K_eV": {"H": -0.71}, "in_equilibrium_with": ["H₂ gas at 1000 K and 1 bar"]}}, "ground_state": {"method": "r²SCAN+rVV10", "program": "our DFT code", "energy_above_hull_meV_per_atom": 18, "magnetic_order": "none"}, "notes_on_the_results": {"notes": ["Aligned by the mean electrostatic potential, HSE06's valence-band top lies 0.35 eV below r²SCAN+rVV10's, and its conduction-band bottom 0.28 eV above r²SCAN+rVV10's, whose gap is 0.89 eV with the supercell's settings. These values leave out spin–orbit coupling, which hardly changes the ground state's gap. Unless it is said below, a deep level stays put while those edges move, so its depth changes by that edge's shift.", "The level (+1/0) is shallow: no deeper state of its electron was found by a search that began in PBEsol, and a hydrogen-like model with a calculated band mass of 0.12 free-electron masses binds it by roughly 0.012 eV. No negative state was found to be stable in the gap (though the crossing (+1/−1) lies only 0.26 eV inside the conduction band).", "At a charge of +1, it has 1 S at 1.32 Å, and one Cd atom has moved 0.7 Å away from it.", "At a charge of −1 it or the atoms near it can rearrange, but the best such structure that was found misses being stable by 0.53 eV where it comes nearest: it has 3 Cd at 2.05 to 2.31 Å."]}, "run_times": {"this_property": ["Our DFT code, r²SCAN single point, 2 runs (12 atoms): 10 s (32 k-points) and 32 s (135 k-points) on 4 vCPUs (AMD EPYC).", "Our DFT code, r²SCAN single point with band energies (12 atoms, 84 k-points, bands at 150 k-points): 22 s on 16 vCPUs (AMD EPYC).", "Our DFT code, r²SCAN single point with band energies, 2 runs (12 atoms): 18 s (4×4×4 k-mesh, bands at 4 k-points) and 33 s (84 k-points, bands at 5 k-points) on 4 vCPUs (AMD EPYC).", "Our DFT code, HSE06 single point (12 atoms, 63 k-points): 2.4 min on 16 vCPUs (AMD EPYC).", "Our DFT code, r²SCAN DFPT Γ-point phonons, permittivity and Born charges with their ground state (12 atoms, 84 k-points, 288-point k-mesh for the density and further k-points of its own for the field's response): 5.0 min on 16 vCPUs (AMD EPYC).", "pydefect, finite-size charge corrections, 11 runs: 2 to 3 s each on 4 vCPUs, summing to 27 s.", "Its runs, timed or not, include those on the perfect crystal, and any on an element, but not those behind its hull of competing phases."]}}